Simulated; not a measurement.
{"formula": "VMnNiIr", "space_group": "Pmmm", "property": "magnetic ground state among collinear orders", "method": {"name": "r²SCAN", "program": "dft", "known_error": "On metals of V to Ni other than oxides and halides in our tests, it told rightly whether a magnet has a net moment or is an antiferromagnet in 82 of 96, made strong magnets' net moments 14% too large on average, and gave moments to 13 of 22 that have no magnetic order. Its competing phases and elements may have used any of our builds. Put on one zero, their energies agreed within 0.13 meV per atom in nine of ten, but about one magnetic run in fifty ended in another state."}, "notes": ["The moments are spins alone, and a site's is that within a sphere whose radius is about 0.4 of its atom's shortest bond.", "The values with spin–orbit coupling rest on a further run, with no atom moved and the spins started along c. All the others leave it out.", "Moments that are too large can reverse the polarisation's sign, as they do in iron.", "In our tests r²SCAN made most magnetic metals' net moments too large, a few by over half. A weak moment can be several times too large, and even a large one may not be real."], "caution": "Some of these results are doubtful; see the notes after them.", "values": {"magnetic_order": "ferrimagnetic", "kind_of_order_is_decided_in_this_method": true, "net_moment_μB_per_formula_unit": 2.41, "magnetisation_T": 0.55, "site_moments_μB": {"V": -1.31, "Mn": 3.34, "Ni": 0.32, "Ir": 0.22}, "spin_polarisation_at_fermi_level_percent": -48, "with_spin_orbit": {"sizes_of_spin_moments_μB": {"V": 1.3, "Mn": 3.32, "Ni": 0.31, "Ir": 0.22}, "net_spin_moment_μB_per_formula_unit": 2.4}, "without_it_on_the_same_k_points": {"sizes_of_spin_moments_μB": {"V": 1.31, "Mn": 3.34, "Ni": 0.32, "Ir": 0.22}, "net_spin_moment_μB_per_formula_unit": 2.42}, "list_of_orders": [{"order": "the ground state's order (spins opposed in all of the Mn–V pairs at 2.64 Å, none of the V–V pairs at 3.66 Å, none of the Mn–Mn pairs at 3.66 Å and none of the V–V pairs at 3.80 Å)", "energy_meV_per_magnetic_atom": 0}, {"order": "spins opposed in all of the Mn–V pairs at 2.64 Å, half of the V–V pairs at 3.66 Å, half of the Mn–Mn pairs at 3.66 Å and none of the V–V pairs at 3.80 Å (1.0 μB on V)", "energy_meV_per_magnetic_atom": 135}, {"order": "spins opposed in half of the Mn–Mn pairs at 3.66 Å (no moment on V)", "energy_meV_per_magnetic_atom": 142}]}, "structure": {"cell": {"a": 3.674, "b": 3.653, "c": 3.806}, "sites": [["V", "1a", 0, 0, 0], ["Mn", "1d", 0.5, 0, 0.5], ["Ni", "1g", 0, 0.5, 0.5], ["Ir", "1f", 0.5, 0.5, 0]], "relaxed_in": "r²SCAN", "starting_structure": "a calculated one from the Alexandria database"}, "ground_state": {"method": "r²SCAN", "program": "dft", "energy_above_hull_meV_per_atom": 56}, "notes_on_the_results": {"notes": ["By their coarse meshes of k-points, the list's energies can be several meV off.", "The polarisation is averaged over about 0.1 eV, and is negative since it favours the minority spin.", "Spins are opposed in all of the Mn–V pairs at 2.65 Å and in none of the Mn–Mn pairs at 3.65 Å.", "This is the lowest state found from 11 collinear starts. The list's distances and energies, per V or Mn atom, are from rougher runs with fewer k-points, on the structure relaxed from parallel spins. Some spins of a parallel start turned over by themselves, so there is no relaxed parallel state to compare with. The list leaves out further states, from +150 up."]}}